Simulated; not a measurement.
{"formula": "AgFe(SeO4)2", "space_group": "C2/m", "property": "lattice thermal conductivity", "of": {"temperature_K": 300}, "method": {"name": "the phonons' Boltzmann equation with three-phonon, four-phonon and isotope scattering but none by spins, and wave-like tunnelling between branches, on forces from r²SCAN+U", "program": "The DFT code, and phono3py 4.13, with our own scripts for the force constants, the four-phonon rates and the isotopes' scattering", "known_error": "In our test of r²SCAN near 300 K on 7 crystals with such strongly damped phonons, it was typically a factor of 1.4 from the measured value, and mostly too low. None of those was a metal or a magnet, or held hydrogen. Our first tests had four-phonon rates from the quartic constants alone. With this record's method, on r²SCAN's or r²SCAN+rVV10's forces from the DFT code, 68 crystals' conductivities near 300 K lay a median of 12% above their measured values, and missed them by a factor of 1.3 on average. Most of those have no molecular ion."}, "notes": ["The crystal is taken as perfectly ordered, and any mixing of its elements on one kind of site, as in a solid solution, would usually lower the conductivity, and greatly if their masses differ widely.", "The conductivity is a mean over directions, for the perfect lattice as it is at 0 K, whether or not that survives to this temperature.", "The force constants were fitted to the forces in 58 randomly displaced supercells, with Born charges found by perturbation theory with PBEsol+U, on the crystal as relaxed in that, with a U of 3.5 eV on Fe.", "The strongest bonds set the cubic forces' share, which says little of a loosely held atom.", "The carriers' medians are weighted by the heat that each mode carries, and that of the free path needn't be the product of the other two. These medians follow whichever modes still carry the heat, so more scattering can raise them.", "The carriers' speed along a direction is only its part that way, and the figures that name no direction are of the mean.", "Branches are counted from the lowest at each wavevector.", "The phonons' mesh has 630 wavevectors, and a listed mode's share of the heat is that of all its equivalent wavevectors together. The modes nearest Γ also stand for the longer waves that the mesh misses, so their shares, and those of the lowest frequencies, depend on the mesh. The four-phonon rates are sampled at random, so the lifetime and share of a mode that is scattered mostly that way can be far off.", "Tunnelling between branches is in the conductivity, and is left out of the shares of the heat and of the medians.", "An element's sites are numbered in the order in which the structure lists them.", "The heat capacity and the diffusivity too are the vibrations' alone.", "Wavevectors q are in the reciprocal axes of the conventional cell.", "The remaining notes are on the crystal's structure and ground state.", "In our tests on oxides, the gap in r²SCAN with a U missed measured ones by 0.5 eV on average, and was about as often too wide as too narrow.", "r²SCAN+U can choose the wrong magnetic order, or give one to a crystal that really has none."], "caution": "Some of these results are doubtful; see the notes after them.", "values": {"conductivity_W_per_m_K": 1.3, "conductivity_by_axis_W_per_m_K": {"a": 1.1, "b": 2.0, "c": 0.86}, "principal_conductivities_W_per_m_K": [0.72, 1.2, 2.0], "isotopically_pure_conductivity_W_per_m_K": 1.3, "conductivity_in_100_nm_grains_W_per_m_K": 1.2, "conductivity_by_axis_within_one_100_nm_grain_W_per_m_K": {"a": 1.0, "b": 1.9, "c": 0.82}, "frequency_below_which_heat_is_carried_in_100_nm_grains_cm-1": {"50%": 86, "90%": 332}, "percent_of_heat_by_the_lowest_three_branches_in_100_nm_grains": 38, "lattice_thermal_diffusivity_mm2_per_s": 0.58, "isochoric_heat_capacity_MJ_per_m3_K": 2.26, "heat_carriers": {"median_free_path_nm": 2.1, "median_speed_km_per_s": 1.9, "median_lifetime_ps": 1.1, "percent_of_heat_capacity_that_carries_half_the_heat": 5.7}, "heat_carriers_along_the_best_direction": {"median_speed_km_per_s": 1.8, "median_lifetime_ps": 0.99, "percent_of_heat_capacity_that_carries_half_the_heat": 3.3}, "heat_carriers_along_the_worst_direction": {"median_speed_km_per_s": 0.96, "median_lifetime_ps": 1.1, "percent_of_heat_capacity_that_carries_half_the_heat": 2.9}, "frequency_below_which_heat_is_carried_cm-1": {"50%": 80, "90%": 319}, "percent_of_heat_by_frequency_cm-1": {"0 to 50": 35, "50 to 100": 24, "100 to 150": 14, "150 to 200": 9, "200 to 250": 4, "250 to 300": 2, "300 to 350": 3, "350 to 400": 3, "400 to 450": 1, "over 450": 5}, "percent_of_heat_by_branch": {"1": 11, "2": 18, "3": 13, "4": 8, "5": 7, "6": 4, "7 to 36": 40}, "modes_that_carry_the_most_heat": [{"branch": 2, "at": "q = (0, 1/9, 0)", "equivalent_wavevectors": 2, "frequency_cm-1": 19, "speed_km_per_s": 2.8, "lifetime_ps": 26, "percent_of_heat": 2.9}, {"branch": 3, "at": "q = (1/5, 0, 0)", "equivalent_wavevectors": 2, "frequency_cm-1": 34, "speed_km_per_s": 4.3, "lifetime_ps": 7.6, "percent_of_heat": 2.6}, {"branch": 2, "at": "q = (0, 1/9, 1/7)", "equivalent_wavevectors": 4, "frequency_cm-1": 23, "speed_km_per_s": 2.3, "lifetime_ps": 15, "percent_of_heat": 2.0}, {"branch": 3, "at": "q = (0, 0, 1/7)", "equivalent_wavevectors": 2, "frequency_cm-1": 25, "speed_km_per_s": 4.0, "lifetime_ps": 7.3, "percent_of_heat": 1.6}, {"branch": 2, "at": "q = (1/5, 1/9, 0)", "equivalent_wavevectors": 4, "frequency_cm-1": 27, "speed_km_per_s": 2.4, "lifetime_ps": 7.4, "percent_of_heat": 1.2}, {"branch": 2, "at": "q = (1/5, 0, 0)", "equivalent_wavevectors": 2, "frequency_cm-1": 20, "speed_km_per_s": 2.1, "lifetime_ps": 12, "percent_of_heat": 1.0}, {"branch": 2, "at": "q = (0, 0, 1/7)", "equivalent_wavevectors": 2, "frequency_cm-1": 15, "speed_km_per_s": 2.5, "lifetime_ps": 10, "percent_of_heat": 0.9}, {"branch": 1, "at": "q = (0, 1/9, 0)", "equivalent_wavevectors": 2, "frequency_cm-1": 14, "speed_km_per_s": 2.4, "lifetime_ps": 10, "percent_of_heat": 0.8}], "heat_capacity_weighted_anharmonic_linewidth_percent_of_frequency": 4.5, "cubic_forces_at_classical_thermal_displacements_percent_of_harmonic": 16, "four_phonon_percent_of_heat_carrying_phonons_scattering": 17, "tunnelling_percent_of_conductivity": 25}, "structure": {"cell": {"a": 8.275, "b": 5.476, "c": 7.268, "beta": 88.72}, "sites": [["Ag", "2a", 0, 0, 0], ["Fe", "2c", 0, 0, 0.5], ["Se", "4i", 0.3614, 0, 0.2785], ["O", "4i", 0.2358, 0, 0.4581], ["O", "4i", 0.28, 0, 0.0791], ["O", "8j", 0.0206, 0.2546, 0.7022]], "relaxed_in": "r²SCAN+U (U = 2.5 eV on Fe)", "starting_structure": "a calculated one, made by putting other elements into a structure from the Materials Project or the Crystallography Open Database and relaxing it with the learned potential PET-OMat"}, "ground_state": {"method": "r²SCAN+U", "program": "dft", "energy_above_hull_meV_per_atom": 0, "magnetic_order": "antiferromagnetic"}, "notes_on_the_results": {"notes": ["The isotopes' scattering is by Tamura's formula, with each atom's density of modes from our own sum over 27,777 wavevectors, in place of phono3py's widths.", "The four-phonon rates are our own sum of the golden rule. Beside the quartic constants, their amplitude has the cubic ones in second order, which cancel much of the quartic term where stiff bonds swing.", "Resonances, which the three-phonon rates already count, are subtracted from the four-phonon ones, and a rate that then falls below zero is set to zero.", "The direction of the lowest principal value lies 32° from the normal to a and b.", "The forces are those of the antiferromagnetic state that was calculated, at 0 K. Its spins then have less symmetry than the crystal, so the fit averages the force constants over their domains, and misses the harmonic forces by 1.2%. Heat that the spins carry is left out, and so is their scattering of phonons. That scattering would lower the lattice's part, above all where the spins are disordered. In our test at 300 K, MnF₂, MnO and MnTe, and NiO and Fe₂O₃ with a U, came out at 0.7 to 1.4 times their measured conductivities, but Cr₂O₃ at 3.4 times.", "The conductivity would be 21% higher without four-phonon scattering, and 2% lower in the relaxation-time approximation.", "Our own correction for the longest sound waves, which phono3py's mesh samples poorly, gives 6% of the conductivity.", "The grains' walls are taken to scatter every phonon. The conductivity in grains includes 0.33 W/(m K) of tunnelling, which was calculated again with the walls' scattering added to the modes' widths. The values by axis within one grain include tunnelling.", "Tunnelling isn't calculated again for the mean values without four-phonon scattering and with one isotope of each element, but is held at 0.33 W/(m K).", "By the fitted force constants, the lowest optical mode at Γ is 45 cm⁻¹, moving the atoms mostly along b, with 72% of its kinetic energy on Ag and 15% on O; and the lowest mode of the waves that double the cell, at q = (0, 0, 1/2), is 24 cm⁻¹, moving the atoms mostly along b, with 71% of its kinetic energy on Ag and 29% on O (19% on O3). Under 40 cm⁻¹ the fit can be off by tens of cm⁻¹, and can hide a weak instability. A mode can be low because its atoms are heavy, so these shares needn't show which atom is held most loosely.", "At 300 K its phonons are strongly damped. Heat then also shifts their frequencies, which is left out, and can change the value by a third or more.", "A separate calculation of its harmonic spectrum, by frozen waves, found no imaginary mode at its own wavevectors."]}, "run_times": {"this_property": ["Drawing of randomly displaced supercells: 2 s on 4 vCPUs (AMD EPYC).", "r²SCAN+U single point, 62 runs (spin-polarised): from 22 s (96 atoms, 4 k-points) to 2.1 min (120 atoms, 12 k-points) on 16 vCPUs (AMD EPYC), summing to 52 min.", "PBEsol+U single point, 3 runs (24 atoms, spin-polarised): from 9 s (32 k-points) to 21 s (128 k-points) on 16 vCPUs (AMD EPYC), summing to 49 s.", "PBEsol+U relaxation, 2 runs (24 atoms, spin-polarised): 17 s (60 k-points, 2 steps) and 22 s (32 k-points, 8 steps) on 16 vCPUs (AMD EPYC).", "PBEsol+U single point with band energies, 2 runs (24 atoms, 120 k-points, spin-polarised): 31 s (bands at 76 k-points) and 42 s (bands at 208 k-points) on 16 vCPUs (AMD EPYC).", "PBEsol+U DFPT permittivity and Born charges with their ground state (24 atoms, 120 k-points, further k-points of its own for the field's response, spin-polarised): 2.1 min on 16 vCPUs (AMD EPYC).", "phono3py and our own script, phonon Boltzmann transport with three-phonon scattering and randomly sampled four-phonon processes, after a fit of force constants to given forces (12 atoms, 630 three-phonon q-points): 6.8 min on 16 vCPUs (AMD EPYC).", "Together these used 17 vCPU-hours."]}}